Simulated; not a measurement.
{"formula": "Sc4Ni2PdZn", "space_group": "R-3m", "property": "electric field gradients and quadrupole couplings", "method": {"name": "r²SCAN", "program": "our DFT code", "known_error": "In our tests on 74 crystals, 83 quadrupole couplings of various elements lay typically 10% from the measured ones, and within 25% four times in five, though small ones can be far off."}, "notes": ["The gradients are for atoms at rest. Vzz is the tensor's principal value of largest size. A coupling is the size of eQVzz/h, for the isotope's tabulated quadrupole moment Q (Stone, IAEA, INDC(NDS)-0833, 2021). A site's number counts its element's sites in the structure's order.", "The gradient at Pd is what is left of large parts that cancel. In our repeats of gradients over 0.3 × 10²¹ V/m² that passed our other checks, our DFT code's and VASP's sizes differed by over a quarter at 3 of 36 sites of Pd and 12 of 55 of Pt.", "The gradient at Ni is less sure than the known error says. In our repeats of gradients over 0.3 × 10²¹ V/m² that passed our other checks, our DFT code's and VASP's sizes differed by over a quarter at 17 of 48 sites of Ni and 12 of 44 of Ir, against 4% of all others."], "caution": "Some of these results are doubtful; see the notes after them.", "values": {"sites": {"Sc1": {"Vzz_1e21_V_per_m2": -0.51, "asymmetry": 0.0, "Vzz_axis": "along c (along its bonds to Ni and Pd)", "isotope": "45Sc", "quadrupole_coupling_size_MHz": 2.69, "highest_NQR_line_MHz": 0.577}, "Sc2": {"Vzz_1e21_V_per_m2": 0.6, "asymmetry": 0.0, "Vzz_axis": "along c (along its bonds to Ni and Zn)", "isotope": "45Sc", "quadrupole_coupling_size_MHz": 3.17, "highest_NQR_line_MHz": 0.679}, "Ni": {"Vzz_1e21_V_per_m2": 0.39, "asymmetry": 0.0, "isotope": "61Ni", "quadrupole_coupling_size_MHz": 1.54, "highest_NQR_line_MHz": 0.768}, "Pd": {"Vzz_1e21_V_per_m2": -0.46, "asymmetry": 0.0, "isotope": "105Pd", "quadrupole_coupling_size_MHz": 7.37, "highest_NQR_line_MHz": 2.21}, "Zn": {"Vzz_1e21_V_per_m2": -0.21, "asymmetry": 0.0, "isotope": "67Zn", "quadrupole_coupling_size_MHz": 0.614, "highest_NQR_line_MHz": 0.184}}}, "structure": {"cell": {"a": 4.57, "c": 22.386}, "sites": [["Sc", "6c", 0, 0, 0.1245], ["Sc", "6c", 0, 0, 0.3745], ["Ni", "6c", 0, 0, 0.248], ["Pd", "3a", 0, 0, 0], ["Zn", "3b", 0, 0, 0.5]], "relaxed_in": "r²SCAN", "starting_structure": "a calculated one from the Alexandria database"}, "ground_state": {"method": "r²SCAN", "program": "our DFT code", "energy_above_hull_meV_per_atom": 26, "magnetic_order": "none"}, "notes_on_the_results": {"notes": ["At Ni, Pd and Zn, a coarser mesh of k-points may change the gradient by up to a quarter, or by 0.04 × 10²¹ V/m² where it is small."]}, "run_times": {"this_property": ["Our DFT code, r²SCAN single point with electric field gradients (8 atoms, 2,916 k-points): 20 s on 16 vCPUs (AMD EPYC).", "Our DFT code, r²SCAN single point with electric field gradients (8 atoms, 1,372 k-points): 29 s on 4 vCPUs (AMD EPYC).", "Together these used 7.3 vCPU-minutes."]}}